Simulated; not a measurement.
{"formula": "C15H10N2OS", "space_group": "P-1", "property": "Bader charges", "method": {"name": "r²SCAN+rVV10, with Bader's analysis of the density", "program": "our DFT code", "known_error": "In our tests on over 100 crystals, our DFT code's and VASP's mean charges of an element differed by 0.01 e in the median, and by about 0.3 e at most, in perchlorates, where our DFT code's match a calculation with all the electrons."}, "notes": ["Sites are numbered by element in the order of the structure's list, and are given only where an element's atoms differ by 0.05 e or more.", "A Bader charge is not an oxidation state: in a salt it's usually smaller, and in an alloy it also counts how the atoms share the space.", "Our own script averages the atoms' charges, and gives any maximum of the density on a bond between two like atoms of a non-metal or metalloid to those atoms.", "The remaining notes are on the crystal's structure and ground state.", "In a crystal of molecules, the gap in r²SCAN+rVV10 was typically 35 to 45% narrower than by G₀W₀ in our tests."], "values": {"mean_charges_e": {"C": 0.17, "H": 0.07, "O": -1.15, "N": -1.22, "S": 0.34}, "charges_of_unlike_sites_e": {"C1": -0.03, "C2": -0.06, "C3": -0.02, "C4": 0.6, "C5": 0.5, "C6": -0.06, "C7": 0.0, "C8": -0.23, "C9": -0.03, "C10": 0.95, "C11": -0.05, "C12": 0.55, "C13": 0.45, "C14": 0.02, "C15": -0.01, "H1": 0.04, "H2": 0.05, "H3": 0.08, "H4": 0.07, "H5": 0.07, "H6": 0.05, "H7": 0.08, "H8": 0.06, "H9": 0.1, "H10": 0.07}, "mean_basin_volumes_Å3": {"C": 10.2, "H": 6.4, "O": 13.9, "N": 19.3, "S": 25.4}}, "structure": {"cell": {"a": 6.918, "b": 8.07, "c": 11.406, "alpha": 87.11, "beta": 77.39, "gamma": 72.16}, "sites": [["C", "2i", 0.0279, 0.2391, 0.4673], ["C", "2i", 0.0494, 0.5453, 0.6831], ["C", "2i", 0.0886, 0.3544, 0.3838], ["C", "2i", 0.1236, 0.0888, 0.8055], ["C", "2i", 0.1122, 0.7732, 0.0408], ["C", "2i", 0.1709, 0.7766, 0.5168], ["C", "2i", 0.1983, 0.6668, 0.9375], ["C", "2i", 0.235, 0.8495, 0.0914], ["C", "2i", 0.2497, 0.5588, 0.6671], ["C", "2i", 0.3194, 0.0381, 0.725], ["C", "2i", 0.3094, 0.6755, 0.5833], ["C", "2i", 0.4063, 0.6401, 0.8857], ["C", "2i", 0.4005, 0.4453, 0.7367], ["C", "2i", 0.4444, 0.8213, 0.0384], ["C", "2i", 0.4728, 0.2814, 0.0641], ["H", "2i", 0.0004, 0.4556, 0.7485], ["H", "2i", 0.137, 0.1602, 0.5183], ["H", "2i", 0.1005, 0.6099, 0.9016], ["H", "2i", 0.2436, 0.3663, 0.3692], ["H", "2i", 0.2193, 0.8679, 0.453], ["H", "2i", 0.3219, 0.3775, 0.8077], ["H", "2i", 0.3105, 0.3064, 0.1077], ["H", "2i", 0.4641, 0.6884, 0.5703], ["H", "2i", 0.4579, 0.1236, 0.9241], ["H", "2i", 0.4759, 0.6518, 0.3225], ["O", "2i", 0.4891, 0.462, 0.2124], ["N", "2i", 0.0903, 0.1893, 0.8991], ["N", "2i", 0.4805, 0.0036, 0.6599], ["S", "2i", 0.0868, 0.9704, 0.218]], "relaxed_in": "r²SCAN+rVV10", "starting_structure": "a measured one from the Crystallography Open Database"}, "ground_state": {"method": "r²SCAN+rVV10", "program": "our DFT code", "energy_above_hull_meV_per_atom": 271, "magnetic_order": "none"}, "notes_on_the_results": {"notes": ["The remaining notes are on the crystal's structure and ground state.", "Its volume ends 7% smaller than in the measured structure from which it began. The calculation leaves out thermal and zero-point expansion."]}, "run_times": {"this_property": ["Our DFT code, r²SCAN+rVV10 single point with Bader charges (58 atoms, 80 k-points): 57 s on 16 vCPUs (Intel Xeon)."]}}